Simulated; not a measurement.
{"formula": "TbNiGa", "space_group": "Pnma", "property": "surface energy and work function", "of": {"face": "(1 0 0)", "terminations": ["half a plane of Tb, with Tb at 0.28 Å beneath it as cut", "half a plane of Tb, with Ga at 1.07 Å beneath it as cut"]}, "method": {"name": "r²SCAN on a slab", "program": "our DFT code", "known_error": "In our r²SCAN tests, work functions were 0.2 eV too low on average and up to 0.7 (37 faces of 16 crystals), and five elements' mean surface energies within 21% of measurement; compounds' are untested."}, "notes": ["The slab has no spin, so any moment that Ni would take up at the face is left out.", "The surface stress is rough: in our test on one face of a metal, it went from 0.8 to 1.9 N/m with the mesh and the thickness.", "The cut leaves half of one plane on each side, and a face that ends in a whole plane can have very different values.", "The cut breaks 19.3 Tb–Ga (2.98 to 3.11 Å), 19.3 Tb–Ni (2.81 to 3.25 Å), 9.7 Tb–Tb (3.52 to 3.56 Å) and 6.4 Ni–Ga (2.62 Å) bonds per nm², for the two new faces together.", "The slab's two sides differ, so its energy and stress are their means, and any pair of numbers is in the order of the terminations.", "The slab is bare and stoichiometric. A learned potential (PET-OMat) chose its cut and starting positions, from which r²SCAN relaxed it, with its middle held. A reconstruction may have been missed, and no other thickness was tried.", "The remaining notes are on the crystal's structure and ground state.", "Tb is calculated as trivalent, with its 4f electrons held in the core, so their moment and levels are left out. Its PAW file is pslibrary's, regenerated with an added f projector that was set by agreement with VASP."], "caution": "The crystal's structure or ground state is in some doubt; see the notes after the results.", "values": {"mean_surface_energy_J_per_m2": 1.48, "work_function_eV": [2.77, 3.4], "mean_tensile_surface_stress_averaged_over_directions_N_per_m": 1.2, "outer_atoms_move_out_from_slab_middle_A": [{"Tb": -0.22}, {"Tb": -0.2}]}, "structure": {"cell": {"a": 6.873, "b": 4.297, "c": 7.222}, "sites": [["Tb", "4c", 0.0205, 0.25, 0.1959], ["Ni", "4c", 0.2952, 0.25, 0.9081], ["Ga", "4c", 0.1765, 0.25, 0.5805]], "relaxed_in": "r²SCAN", "starting_structure": "a calculated one from the Materials Project", "slab": {"atoms": 48, "thickness_A": 13.7, "surface_cell": {"a": 4.3, "b": 14.44, "gamma": 90.0}}}, "ground_state": {"method": "r²SCAN", "program": "our DFT code", "energy_above_hull_meV_per_atom": 0, "magnetic_order_without_4f_moments": "none"}, "notes_on_the_results": {"notes": ["Another cut of this face gives 1.5 J/m², as the mean of its two sides.", "Another cut of this face gives 1.47 J/m².", "The remaining notes are on the crystal's structure and ground state.", "Learned potentials relaxed some other structures of this formula and put them higher, and DFT didn't calculate them, so one may still be lower."]}, "run_times": {"this_property": ["The learned potential PET-OMat, first guess at the structure, which DFT may not use (12 atoms): 7 s on 4 vCPUs (Intel Xeon).", "The learned potential PET-OMat, screening and relaxations of candidate slabs, 3 runs (at most 112 atoms): from 37 s (1 face) to 2.8 min (13 faces) on 16 vCPUs, summing to 4.6 min.", "Our DFT code, r²SCAN relaxation in a fixed cell, 6 runs (cell with vacuum): from 25 s (24 atoms, 45 k-points, 5 steps) to 1.7 min (48 atoms, 27 k-points, 5 steps) on 16 vCPUs, summing to 5.9 min.", "Our DFT code, r²SCAN single point, 3 runs: from 66 s (12 atoms, 1,040 k-points) to 7.1 min (36 atoms, 78 k-points, cell with vacuum) on 4 vCPUs, summing to 12 min.", "Our DFT code, r²SCAN single point, 7 runs: from 29 s (12 atoms, 936 k-points) to 2.0 min (48 atoms, 52 k-points, cell with vacuum) on 16 vCPUs, summing to 8.4 min.", "Together these used 5.8 vCPU-hours.", "These runs were for 6 cuts of its faces together."]}}